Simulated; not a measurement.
{"series": "On LaF₃(0001), a reagent hands one NMe₂ to one La atom, and leaves with one of the surface's halogen atoms", "what_changes": "the reagent", "about": "These values are gathered from the members' own records, and the series may have further members that aren't given here. A pair of members is compared in the methods that have both. The methods disagree on it if two put it in opposite orders, each by more than any stated margin, and it's otherwise too close to tell if one is within that margin. Signs are counted likewise. A percentage is null where the mean size is within the margin. Agreement between methods doesn't show that they're right.", "quantities": [{"quantity": "the barrier from the lowest earlier minimum on the surface to the saddle, in eV", "methods_and_checks": ["A model of a step in thermal atomic layer etching. Materials and reagents are varied systematically, so this pair needn't be a known or workable etch. A star marks what is bound to the surface. Each gas is the one written molecule, though some would condense or form dimers, as those of Al and Ga do strongly. Plane-wave PAW DFT on slabs in the DFT code, with no zero-point terms. A learned potential proposed the structures, r²SCAN+rVV10 converged them, and any other method is a single point on those. This sort missed our check against the temperatures at which chlorosilanes begin to exchange Cl for F on fluoride powders, which tests only an order. Over 14 cases, the path's highest point over the free reagent in r²SCAN+rVV10 put 16 of 22 like pairs (73%) in the measured order, where the mark was 75% and chance gives 50%. No other reagent or sort of surface was tested. Si(CH₃)₄, which doesn't react, lay above SiCl₄ on 5 of the 5 fluorides that have both values, where the mark was 5 of 6. No single step's measured barrier was found. RPBE has no dispersion term, so can put a state that dispersion binds, as it does a large adsorbed molecule, far too high. The methods' agreement is therefore also counted without it. A search with twice the effort and another seed led DFT to a highest saddle or a product over 0.1 eV lower in 8 of 28 repeated cases (by up to 1.19 eV), and to another sort of outcome in 3. On bare oxides alone, it found a lower one in 4 of 7. "], "members": [{"member": "Al(NMe₂)₃", "note": "F* + Al(NMe₂)₃ → NMe₂* + AlF(NMe₂)₂. NMe₂ is dimethylamide. Al goes to a bridging F of the same La atom. The path rises with no saddle."}, {"member": "B(NMe₂)₃", "note": "F* + B(NMe₂)₃ → NMe₂* + BF(NMe₂)₂. NMe₂ is dimethylamide. B goes to a bridging F of the same La atom. In r²SCAN+rVV10 this path's own products lie 0.3 eV above the saddle. No path was converged up to one of its minima, so a higher saddle may lie there. In r²SCAN+rVV10 another proposed path, which wasn't followed, has a saddle 1.0 eV lower. Its own record lists a doubt.", "r²SCAN+rVV10": 1.73, "HSE06-D3(BJ)": 1.82, "rev-vdW-DF2": 1.72, "RPBE": 2.05, "ωB97M-V": 1.76}, {"member": "Ga(NMe₂)₃", "note": "F* + Ga(NMe₂)₃ → NMe₂* + GaF(NMe₂)₂. NMe₂ is dimethylamide. Ga goes to a bridging F that isn't bonded to that La atom. The Ga–F bond is already made at the path's start, and its forming may have a barrier. In r²SCAN+rVV10 this path's own products lie 1.4 eV above the saddle.", "r²SCAN+rVV10": 1.65, "HSE06-D3(BJ)": 1.7, "rev-vdW-DF2": 1.58, "RPBE": 1.53, "ωB97M-V": 1.75}], "agreement": {"margin": 0.03, "all methods but RPBE": {"on_each_member's_sign": {"agree": 2, "disagree": 0}, "on_each_pair's_order": {"agree": 0, "disagree": 0, "too_close_to_tell": 1}}, "all methods": {"on_each_member's_sign": {"agree": 2, "disagree": 0}, "on_each_pair's_order": {"agree": 0, "disagree": 0, "too_close_to_tell": 1}}, "HSE06-D3(BJ) against r²SCAN+rVV10": {"on_each_member's_sign": {"agree": 2, "disagree": 0}, "on_each_pair's_order": {"agree": 1, "disagree": 0}, "mean_difference": 0.07, "mean_absolute_difference_as_percent_of_the_mean_size": 4.1, "mean_absolute_difference_in_changes_between_members_as_percent_of_their_mean_size": 50.0}, "rev-vdW-DF2 against r²SCAN+rVV10": {"on_each_member's_sign": {"agree": 2, "disagree": 0}, "on_each_pair's_order": {"agree": 1, "disagree": 0}, "mean_difference": -0.04, "mean_absolute_difference_as_percent_of_the_mean_size": 2.4, "mean_absolute_difference_in_changes_between_members_as_percent_of_their_mean_size": 75.0}, "ωB97M-V against r²SCAN+rVV10": {"on_each_member's_sign": {"agree": 2, "disagree": 0}, "on_each_pair's_order": {"agree": 0, "disagree": 0, "too_close_to_tell": 1}, "mean_difference": 0.065, "mean_absolute_difference_as_percent_of_the_mean_size": 3.8, "mean_absolute_difference_in_changes_between_members_as_percent_of_their_mean_size": 87.5}, "RPBE against r²SCAN+rVV10": {"on_each_member's_sign": {"agree": 2, "disagree": 0}, "on_each_pair's_order": {"agree": 1, "disagree": 0}, "mean_difference": 0.1, "mean_absolute_difference_as_percent_of_the_mean_size": 13.0, "mean_absolute_difference_in_changes_between_members_as_percent_of_their_mean_size": 550.0}}}, {"quantity": "the largest rise on the whole way from the reactants to the products, any desorption included, in eV", "methods_and_checks": ["A model of a step in thermal atomic layer etching. Materials and reagents are varied systematically, so this pair needn't be a known or workable etch. A star marks what is bound to the surface. Each gas is the one written molecule, though some would condense or form dimers, as those of Al and Ga do strongly. Plane-wave PAW DFT on slabs in the DFT code, with no zero-point terms. A learned potential proposed the structures, r²SCAN+rVV10 converged them, and any other method is a single point on those. This sort missed our check against the temperatures at which chlorosilanes begin to exchange Cl for F on fluoride powders, which tests only an order. Over 14 cases, the path's highest point over the free reagent in r²SCAN+rVV10 put 16 of 22 like pairs (73%) in the measured order, where the mark was 75% and chance gives 50%. No other reagent or sort of surface was tested. Si(CH₃)₄, which doesn't react, lay above SiCl₄ on 5 of the 5 fluorides that have both values, where the mark was 5 of 6. No single step's measured barrier was found. RPBE has no dispersion term, so can put a state that dispersion binds, as it does a large adsorbed molecule, far too high. The methods' agreement is therefore also counted without it. A search with twice the effort and another seed led DFT to a highest saddle or a product over 0.1 eV lower in 8 of 28 repeated cases (by up to 1.19 eV), and to another sort of outcome in 3. On bare oxides alone, it found a lower one in 4 of 7. "], "members": [{"member": "Al(NMe₂)₃", "note": "F* + Al(NMe₂)₃ → NMe₂* + AlF(NMe₂)₂. NMe₂ is dimethylamide. Al goes to a bridging F of the same La atom. No saddle was found on its path. Its own record lists a doubt. It counts from the gas bound at another site.", "r²SCAN+rVV10": 2.83, "HSE06-D3(BJ)": 2.87, "rev-vdW-DF2": 2.44, "RPBE": 1.39, "ωB97M-V": 2.88}, {"member": "B(NMe₂)₃", "note": "F* + B(NMe₂)₃ → NMe₂* + BF(NMe₂)₂. NMe₂ is dimethylamide. B goes to a bridging F of the same La atom. In r²SCAN+rVV10 this path's own products lie 0.3 eV above the saddle. No path was converged up to one of its minima, so a higher saddle may lie there. In r²SCAN+rVV10 another proposed path, which wasn't followed, has a saddle 1.0 eV lower. Its own record lists a doubt.", "r²SCAN+rVV10": 2.02, "HSE06-D3(BJ)": 2.07, "rev-vdW-DF2": 1.86, "RPBE": 2.67, "ωB97M-V": 2.07}, {"member": "Ga(NMe₂)₃", "note": "F* + Ga(NMe₂)₃ → NMe₂* + GaF(NMe₂)₂. NMe₂ is dimethylamide. Ga goes to a bridging F that isn't bonded to that La atom. The Ga–F bond is already made at the path's start, and its forming may have a barrier. In r²SCAN+rVV10 this path's own products lie 1.4 eV above the saddle.", "r²SCAN+rVV10": 3.01, "HSE06-D3(BJ)": 2.98, "rev-vdW-DF2": 2.61, "RPBE": 1.87, "ωB97M-V": 3.06}], "agreement": {"margin": 0.03, "all methods but RPBE": {"on_each_member's_sign": {"agree": 3, "disagree": 0}, "on_each_pair's_order": {"agree": 3, "disagree": 0}}, "all methods": {"on_each_member's_sign": {"agree": 3, "disagree": 0}, "on_each_pair's_order": {"agree": 1, "disagree": 2}}, "HSE06-D3(BJ) against r²SCAN+rVV10": {"on_each_member's_sign": {"agree": 3, "disagree": 0}, "on_each_pair's_order": {"agree": 3, "disagree": 0}, "mean_difference": 0.02, "mean_absolute_difference_as_percent_of_the_mean_size": 1.5, "mean_absolute_difference_in_changes_between_members_as_percent_of_their_mean_size": 8.1}, "rev-vdW-DF2 against r²SCAN+rVV10": {"on_each_member's_sign": {"agree": 3, "disagree": 0}, "on_each_pair's_order": {"agree": 3, "disagree": 0}, "mean_difference": -0.317, "mean_absolute_difference_as_percent_of_the_mean_size": 12.1, "mean_absolute_difference_in_changes_between_members_as_percent_of_their_mean_size": 24.2}, "ωB97M-V against r²SCAN+rVV10": {"on_each_member's_sign": {"agree": 3, "disagree": 0}, "on_each_pair's_order": {"agree": 3, "disagree": 0}, "mean_difference": 0.05, "mean_absolute_difference_as_percent_of_the_mean_size": 1.9, "mean_absolute_difference_in_changes_between_members_as_percent_of_their_mean_size": 0.0}, "RPBE against r²SCAN+rVV10": {"on_each_member's_sign": {"agree": 3, "disagree": 0}, "on_each_pair's_order": {"agree": 1, "disagree": 2}, "mean_difference": -0.643, "mean_absolute_difference_as_percent_of_the_mean_size": 41.1, "mean_absolute_difference_in_changes_between_members_as_percent_of_their_mean_size": 211.1}}}, {"quantity": "the saddle's energy from the gas, in eV", "methods_and_checks": ["A model of a step in thermal atomic layer etching. Materials and reagents are varied systematically, so this pair needn't be a known or workable etch. A star marks what is bound to the surface. Each gas is the one written molecule, though some would condense or form dimers, as those of Al and Ga do strongly. Plane-wave PAW DFT on slabs in the DFT code, with no zero-point terms. A learned potential proposed the structures, r²SCAN+rVV10 converged them, and any other method is a single point on those. This sort missed our check against the temperatures at which chlorosilanes begin to exchange Cl for F on fluoride powders, which tests only an order. Over 14 cases, the path's highest point over the free reagent in r²SCAN+rVV10 put 16 of 22 like pairs (73%) in the measured order, where the mark was 75% and chance gives 50%. No other reagent or sort of surface was tested. Si(CH₃)₄, which doesn't react, lay above SiCl₄ on 5 of the 5 fluorides that have both values, where the mark was 5 of 6. No single step's measured barrier was found. RPBE has no dispersion term, so can put a state that dispersion binds, as it does a large adsorbed molecule, far too high. The methods' agreement is therefore also counted without it. A search with twice the effort and another seed led DFT to a highest saddle or a product over 0.1 eV lower in 8 of 28 repeated cases (by up to 1.19 eV), and to another sort of outcome in 3. On bare oxides alone, it found a lower one in 4 of 7. "], "members": [{"member": "Al(NMe₂)₃", "note": "F* + Al(NMe₂)₃ → NMe₂* + AlF(NMe₂)₂. NMe₂ is dimethylamide. Al goes to a bridging F of the same La atom. The path rises with no saddle."}, {"member": "B(NMe₂)₃", "note": "F* + B(NMe₂)₃ → NMe₂* + BF(NMe₂)₂. NMe₂ is dimethylamide. B goes to a bridging F of the same La atom. In r²SCAN+rVV10 this path's own products lie 0.3 eV above the saddle. No path was converged up to one of its minima, so a higher saddle may lie there. In r²SCAN+rVV10 another proposed path, which wasn't followed, has a saddle 1.0 eV lower. Its own record lists a doubt.", "r²SCAN+rVV10": 0.89, "HSE06-D3(BJ)": 0.85, "rev-vdW-DF2": 1.08, "RPBE": 2.67, "ωB97M-V": 0.88}, {"member": "Ga(NMe₂)₃", "note": "F* + Ga(NMe₂)₃ → NMe₂* + GaF(NMe₂)₂. NMe₂ is dimethylamide. Ga goes to a bridging F that isn't bonded to that La atom. The Ga–F bond is already made at the path's start, and its forming may have a barrier. In r²SCAN+rVV10 this path's own products lie 1.4 eV above the saddle.", "r²SCAN+rVV10": -0.21, "HSE06-D3(BJ)": -0.2, "rev-vdW-DF2": 0.13, "RPBE": 1.87, "ωB97M-V": -0.15}], "agreement": {"margin": 0.03, "all methods but RPBE": {"on_each_member's_sign": {"agree": 1, "disagree": 1}, "on_each_pair's_order": {"agree": 1, "disagree": 0}}, "all methods": {"on_each_member's_sign": {"agree": 1, "disagree": 1}, "on_each_pair's_order": {"agree": 1, "disagree": 0}}, "HSE06-D3(BJ) against r²SCAN+rVV10": {"on_each_member's_sign": {"agree": 2, "disagree": 0}, "on_each_pair's_order": {"agree": 1, "disagree": 0}, "mean_difference": -0.015, "mean_absolute_difference_as_percent_of_the_mean_size": 4.5, "mean_absolute_difference_in_changes_between_members_as_percent_of_their_mean_size": 4.5}, "rev-vdW-DF2 against r²SCAN+rVV10": {"on_each_member's_sign": {"agree": 1, "disagree": 1}, "on_each_pair's_order": {"agree": 1, "disagree": 0}, "mean_difference": 0.265, "mean_absolute_difference_as_percent_of_the_mean_size": 48.2, "mean_absolute_difference_in_changes_between_members_as_percent_of_their_mean_size": 13.6}, "ωB97M-V against r²SCAN+rVV10": {"on_each_member's_sign": {"agree": 2, "disagree": 0}, "on_each_pair's_order": {"agree": 1, "disagree": 0}, "mean_difference": 0.025, "mean_absolute_difference_as_percent_of_the_mean_size": 6.4, "mean_absolute_difference_in_changes_between_members_as_percent_of_their_mean_size": 6.4}, "RPBE against r²SCAN+rVV10": {"on_each_member's_sign": {"agree": 1, "disagree": 1}, "on_each_pair's_order": {"agree": 1, "disagree": 0}, "mean_difference": 1.93, "mean_absolute_difference_as_percent_of_the_mean_size": 350.9, "mean_absolute_difference_in_changes_between_members_as_percent_of_their_mean_size": 27.3}}}, {"quantity": "the adsorption energy, in eV", "methods_and_checks": ["A model of a step in thermal atomic layer etching. Materials and reagents are varied systematically, so this pair needn't be a known or workable etch. A star marks what is bound to the surface. Each gas is the one written molecule, though some would condense or form dimers, as those of Al and Ga do strongly. Plane-wave PAW DFT on slabs in the DFT code, with no zero-point terms. A learned potential proposed the structures, r²SCAN+rVV10 converged them, and any other method is a single point on those. This sort missed our check against the temperatures at which chlorosilanes begin to exchange Cl for F on fluoride powders, which tests only an order. Over 14 cases, the path's highest point over the free reagent in r²SCAN+rVV10 put 16 of 22 like pairs (73%) in the measured order, where the mark was 75% and chance gives 50%. No other reagent or sort of surface was tested. Si(CH₃)₄, which doesn't react, lay above SiCl₄ on 5 of the 5 fluorides that have both values, where the mark was 5 of 6. No single step's measured barrier was found. RPBE has no dispersion term, so can put a state that dispersion binds, as it does a large adsorbed molecule, far too high. The methods' agreement is therefore also counted without it. A search with twice the effort and another seed led DFT to a highest saddle or a product over 0.1 eV lower in 8 of 28 repeated cases (by up to 1.19 eV), and to another sort of outcome in 3. On bare oxides alone, it found a lower one in 4 of 7. "], "members": [{"member": "Al(NMe₂)₃", "note": "F* + Al(NMe₂)₃ → NMe₂* + AlF(NMe₂)₂. NMe₂ is dimethylamide. The gas is bound as an adduct, by its Al to the surface's F. Its own record lists a doubt.", "r²SCAN+rVV10": -2.19, "HSE06-D3(BJ)": -2.28, "rev-vdW-DF2": -1.79, "RPBE": 0.03, "ωB97M-V": -2.22}, {"member": "B(NMe₂)₃", "note": "F* + B(NMe₂)₃ → NMe₂* + BF(NMe₂)₂. NMe₂ is dimethylamide. Its own record lists a doubt.", "r²SCAN+rVV10": -0.84, "HSE06-D3(BJ)": -0.97, "rev-vdW-DF2": -0.64, "RPBE": 0.61, "ωB97M-V": -0.87}, {"member": "Ga(NMe₂)₃", "note": "F* + Ga(NMe₂)₃ → NMe₂* + GaF(NMe₂)₂. NMe₂ is dimethylamide. The gas is bound as an adduct, by its Ga to the surface's F.", "r²SCAN+rVV10": -1.86, "HSE06-D3(BJ)": -1.9, "rev-vdW-DF2": -1.45, "RPBE": 0.34, "ωB97M-V": -1.9}], "agreement": {"margin": 0.03, "all methods but RPBE": {"on_each_member's_sign": {"agree": 3, "disagree": 0}, "on_each_pair's_order": {"agree": 3, "disagree": 0}}, "all methods": {"on_each_member's_sign": {"agree": 0, "disagree": 2, "too_close_to_tell": 1}, "on_each_pair's_order": {"agree": 3, "disagree": 0}}, "HSE06-D3(BJ) against r²SCAN+rVV10": {"on_each_member's_sign": {"agree": 3, "disagree": 0}, "on_each_pair's_order": {"agree": 3, "disagree": 0}, "mean_difference": -0.0867, "mean_absolute_difference_as_percent_of_the_mean_size": 5.3, "mean_absolute_difference_in_changes_between_members_as_percent_of_their_mean_size": 6.7}, "rev-vdW-DF2 against r²SCAN+rVV10": {"on_each_member's_sign": {"agree": 3, "disagree": 0}, "on_each_pair's_order": {"agree": 3, "disagree": 0}, "mean_difference": 0.337, "mean_absolute_difference_as_percent_of_the_mean_size": 20.7, "mean_absolute_difference_in_changes_between_members_as_percent_of_their_mean_size": 15.6}, "ωB97M-V against r²SCAN+rVV10": {"on_each_member's_sign": {"agree": 3, "disagree": 0}, "on_each_pair's_order": {"agree": 3, "disagree": 0}, "mean_difference": -0.0333, "mean_absolute_difference_as_percent_of_the_mean_size": 2.0, "mean_absolute_difference_in_changes_between_members_as_percent_of_their_mean_size": 0.7}, "RPBE against r²SCAN+rVV10": {"on_each_member's_sign": {"agree": 0, "disagree": 2, "too_close_to_tell": 1}, "on_each_pair's_order": {"agree": 3, "disagree": 0}, "mean_difference": 1.96, "mean_absolute_difference_as_percent_of_the_mean_size": 120.0, "mean_absolute_difference_in_changes_between_members_as_percent_of_their_mean_size": 57.0}}}, {"quantity": "the reaction energy, in eV", "methods_and_checks": ["A model of a step in thermal atomic layer etching. Materials and reagents are varied systematically, so this pair needn't be a known or workable etch. A star marks what is bound to the surface. Each gas is the one written molecule, though some would condense or form dimers, as those of Al and Ga do strongly. Plane-wave PAW DFT on slabs in the DFT code, with no zero-point terms. A learned potential proposed the structures, r²SCAN+rVV10 converged them, and any other method is a single point on those. This sort missed our check against the temperatures at which chlorosilanes begin to exchange Cl for F on fluoride powders, which tests only an order. Over 14 cases, the path's highest point over the free reagent in r²SCAN+rVV10 put 16 of 22 like pairs (73%) in the measured order, where the mark was 75% and chance gives 50%. No other reagent or sort of surface was tested. Si(CH₃)₄, which doesn't react, lay above SiCl₄ on 5 of the 5 fluorides that have both values, where the mark was 5 of 6. No single step's measured barrier was found. RPBE has no dispersion term, so can put a state that dispersion binds, as it does a large adsorbed molecule, far too high. The methods' agreement is therefore also counted without it. A search with twice the effort and another seed led DFT to a highest saddle or a product over 0.1 eV lower in 8 of 28 repeated cases (by up to 1.19 eV), and to another sort of outcome in 3. On bare oxides alone, it found a lower one in 4 of 7. "], "members": [{"member": "Al(NMe₂)₃", "note": "F* + Al(NMe₂)₃ → NMe₂* + AlF(NMe₂)₂. NMe₂ is dimethylamide. Its own record lists a doubt.", "r²SCAN+rVV10": 0.64, "HSE06-D3(BJ)": 0.59, "rev-vdW-DF2": 0.65, "RPBE": 1.09, "ωB97M-V": 0.65}, {"member": "B(NMe₂)₃", "note": "F* + B(NMe₂)₃ → NMe₂* + BF(NMe₂)₂. NMe₂ is dimethylamide. The surface after is in the lowest form that was found with the ligand on that atom, and not the path's own. Its own record lists a doubt.", "r²SCAN+rVV10": 1.1, "rev-vdW-DF2": 1.12, "RPBE": 1.35, "HSE06-D3(BJ)": 1.01, "ωB97M-V": 1.08}, {"member": "Ga(NMe₂)₃", "note": "F* + Ga(NMe₂)₃ → NMe₂* + GaF(NMe₂)₂. NMe₂ is dimethylamide. The surface after is in the lowest form that was found with the ligand on that atom, and not the path's own.", "r²SCAN+rVV10": 1.08, "rev-vdW-DF2": 1.05, "RPBE": 1.33, "HSE06-D3(BJ)": 0.99, "ωB97M-V": 1.05}], "agreement": {"margin": 0.03, "all methods but RPBE": {"on_each_member's_sign": {"agree": 3, "disagree": 0}, "on_each_pair's_order": {"agree": 2, "disagree": 0, "too_close_to_tell": 1}}, "all methods": {"on_each_member's_sign": {"agree": 3, "disagree": 0}, "on_each_pair's_order": {"agree": 2, "disagree": 0, "too_close_to_tell": 1}}, "HSE06-D3(BJ) against r²SCAN+rVV10": {"on_each_member's_sign": {"agree": 3, "disagree": 0}, "on_each_pair's_order": {"agree": 2, "disagree": 0, "too_close_to_tell": 1}, "mean_difference": -0.0767, "mean_absolute_difference_as_percent_of_the_mean_size": 8.2, "mean_absolute_difference_in_changes_between_members_as_percent_of_their_mean_size": 8.7}, "rev-vdW-DF2 against r²SCAN+rVV10": {"on_each_member's_sign": {"agree": 3, "disagree": 0}, "on_each_pair's_order": {"agree": 2, "disagree": 0, "too_close_to_tell": 1}, "mean_difference": 0.0, "mean_absolute_difference_as_percent_of_the_mean_size": 2.1, "mean_absolute_difference_in_changes_between_members_as_percent_of_their_mean_size": 10.9}, "ωB97M-V against r²SCAN+rVV10": {"on_each_member's_sign": {"agree": 3, "disagree": 0}, "on_each_pair's_order": {"agree": 2, "disagree": 0, "too_close_to_tell": 1}, "mean_difference": -0.0133, "mean_absolute_difference_as_percent_of_the_mean_size": 2.1, "mean_absolute_difference_in_changes_between_members_as_percent_of_their_mean_size": 8.7}, "RPBE against r²SCAN+rVV10": {"on_each_member's_sign": {"agree": 3, "disagree": 0}, "on_each_pair's_order": {"agree": 2, "disagree": 0, "too_close_to_tell": 1}, "mean_difference": 0.317, "mean_absolute_difference_as_percent_of_the_mean_size": 33.7, "mean_absolute_difference_in_changes_between_members_as_percent_of_their_mean_size": 43.5}}}]}